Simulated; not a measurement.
{"formula": "MgIn3Sn2", "space_group": "Cmmm", "property": "plasma frequency and Fermi velocity", "method": {"name": "r²SCAN", "program": "The DFT code and BoltzTraP2 26.3.1", "known_error": "In our tests on 28 metals, its plasma frequencies missed the measured ones by 13% in the median and were mostly too high, most of all in the magnets Fe and FeSn, at 1.7 and 2.6 times the measured."}, "notes": ["BoltzTraP2 interpolated the bands from 4361 irreducible k-points. The sums over the Fermi surface are at 300 K, without spin–orbit coupling. The plasma frequency is Drude's, unscreened. All electrons are taken to have one mean free path λ, which isn't calculated. Correlations that make electrons heavier are left out.", "The remaining notes are on the crystal's structure and ground state.", "r²SCAN puts grey tin, the reference for Sn, about 0.1 eV per atom too far below white tin, the metal (against the real difference in Mehl et al., arXiv:2010.07168). So a metal's formation energy can be about 0.1 eV too high for each Sn atom, as our fit to measured intermetallics also finds, with a wide scatter. That changes its energy above the hull only where elemental Sn is a competing phase."], "caution": "The crystal's structure or ground state is in some doubt; see the notes after the results.", "structure": {"cell": {"a": 4.543, "b": 14.855, "c": 4.537}, "sites": [["Mg", "2a", 0, 0, 0], ["In", "2c", 0.5, 0, 0.5], ["In", "4i", 0, 0.3388, 0], ["Sn", "4j", 0, 0.1588, 0.5]], "relaxed_in": "r²SCAN", "starting_structure": "a calculated one from the Alexandria database"}, "values": {"plasma_frequency_eV": 8.2, "rms_fermi_velocity_1e5_m_per_s": 12.5, "resistivity_times_mean_free_path_1e-16_ohm_m2": 9.57, "lowest_plasma_frequency_eV": 7.87, "highest_plasma_frequency_eV": 8.66, "resistivity_times_mean_free_path_along_best_axis_1e-16_ohm_m2": 8.8, "resistivity_times_mean_free_path_along_worst_axis_1e-16_ohm_m2": 10.4}, "ground_state": {"method": "r²SCAN", "program": "dft", "energy_above_hull_meV_per_atom": 97, "magnetic_order": "none"}, "notes_on_the_results": {"notes": ["The plasma frequency is 8.66 eV along a, 8.06 along c and 7.87 along b, with a root mean square of 8.20. On their own k-mesh, these sums have 0.42 states per eV and atom at the Fermi level.", "The resistivity times λ is 8.80 × 10⁻¹⁶ Ω m² along a, 9.65 along c and 10.4 along b, with a harmonic mean of 9.57.", "The remaining notes are on the crystal's structure and ground state.", "The crystal's relaxation moved far from the starting structure."]}, "run_times": {"this_property": ["r²SCAN single point with band energies (6 atoms, 288 k-points, bands at 99 k-points): 17 s on 4 vCPUs (AMD EPYC).", "r²SCAN single point with band energies, 9 runs (6 atoms, 288 k-points): from 8 s (bands at 320 k-points) to 29 s (bands at 2,180 k-points) on 16 vCPUs (AMD EPYC), summing to 2.1 min.", "BoltzTraP2, band interpolation and Boltzmann transport, 4 runs (6 atoms, 7 bands): from 15 s (240 irreducible k-points) to 29 s (1,620 irreducible k-points) on 4 vCPUs (AMD EPYC), summing to 77 s.", "BoltzTraP2, band interpolation and Boltzmann transport (6 atoms, 7 bands, 4,361 irreducible k-points): 62 s on 32 vCPUs (AMD EPYC).", "Together these used 73 vCPU-minutes."]}}